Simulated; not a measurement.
{"molecule": "Ir(O)H2", "what": "How dihydridooxoiridium ionises, takes up an electron and breaks into ions, in the gas", "formula": "H2IrO", "about": "Each species is calculated as one molecule in vacuum, in its lowest form found. Molecules are chosen to fill series, and some have never been made.", "series": ["The ions of M(O)H2, in the gas", "The ions of Ir(O)X2, in the gas", "The ions of IrOₙH2, in the gas", "The ions of Ir(O)Hₙ, in the gas", "Ions by the loss of O from M(O)H2, in the gas", "Ions by the loss of O from Ir(O)X2, in the gas", "Ions by the loss of O from Ir(O)Hₙ, in the gas", "Ions by the loss of H from M(O)H2, in the gas", "Ions by the loss of X from Ir(O)X2, in the gas", "Ions by the loss of H from IrOₙH2, in the gas"], "method": {"program": "PySCF 2.15.1, with density fitting. Our own code converges most of its orbitals, by direct minimisation, moves the atoms, and does some of its sums in a faster order.", "structures": "Relaxed in ωB97X-D3(BJ) and def2-TZVP (def2-SVP on C and H past 12 atoms), with core potentials beyond Kr, and with diffuse s and p functions for an anion. Differences of its forces gave the harmonic vibrations. Hirshfeld's charges and spins rest on spherical, spin-restricted Hartree–Fock atoms in their ground configurations, with fractional fillings.", "search": "A neutral's shapes, conformers and spins were searched with the learned potential OrbMol-v2, and then with DFT. Each ion was relaxed in its likely spins, first in def2-SVP, from the neutral's structure, from forms that the potential proposed and, with up to 8 atoms, from stretched and bent ones. It's the lowest form that any start reached, even if its bonds changed. Other isomers weren't searched for, and may lie lower.", "energies": "Differences of single points on those structures, with all electrons and scalar relativity (X2C), in x2c-TZVPPall with diffuse s, p and d functions (on H, x2c-TZVPall with a diffuse s). Each electronic state is the lowest found in ωB97X-D3(BJ), and the other methods start from it. Open shells are unrestricted, and so is a singlet where that was found to lower it. The main method is ωB97M-V, whose VV10 term is added after convergence, and B2GP-PLYP is a double hybrid. Each species has the spin that is lowest in ωB97M-V, unless all three other functionals put another lower. PBE0, and r²SCAN more so, tend to spread a hole or an extra electron too widely, which makes such ions too stable. An anion counts only if it holds its electron, in ωB97M-V and at its own structure, since the energy of one that doesn't depends on the basis.", "CCSD(T)": "On BHandHLYP's determinant of the same state, in x2c-QZVPPall with diffuse s to f functions (on H, x2c-TZVPPall with diffuse s and p). The empty orbitals are cut to the natural ones with fillings over about 10⁻⁴, and MP2 adds the rest. The valence is correlated, with the outer core of groups 1 to 12 and the filled d shell of groups 13 and 14. It isn't extrapolated to a complete basis.", "shared_terms": "Every method's value includes the same spin–orbit shift, from two-component X2C with Boettger's screening, in a split-valence basis, with 30% exact and 70% non-collinear Slater exchange, whose spin part is scaled where a transition metal's spin would otherwise change. In tests that scaling itself lowered a state by up to 0.14 eV (2% of an ionisation energy), and which states had it isn't recorded. The shift can also miss much of a degenerate level's lowering, which matters most in small radicals of heavy metals. Adiabatic values and thresholds are for 0 K, with the same unscaled zero-point energies. Vertical ones have none. An affinity is positive where the anion lies below the neutral."}, "checks_against_measurements": ["On 24 measured vertical ionisation energies of transition metals' compounds (d⁰ and d¹⁰ halides and oxides, metallocenes and two carbonyls), ωB97M-V is off by a mean of 0.22 eV (2.3%), which passes the limit of 5% that was set beforehand, as do its trends. It had no case like this one, so this counts as unchecked.", "On 23 measured adiabatic ionisation energies of transition metals' compounds (small oxides, carbonyls, Cp compounds and three monofluorides), ωB97M-V is off by a mean of 0.22 eV (2.9%), which passes the limit of 5% that was set beforehand, as do its trends. It had no case like this one, so this counts as unchecked.", "On 36 measured adiabatic electron affinities of transition metals' compounds (mostly oxides and carbonyls, with only two halides), ωB97M-V is off by a mean of 0.20 eV (9.8%), which passes the limit of 12% that was set beforehand, as do its trends. It had no case like this one, so this counts as unchecked.", "On 14 measured vertical detachment energies (two thirds of them of metal halides' closed-shell anions), ωB97M-V is off by a mean of 0.13 eV (2.7%), but that is too few to judge. It gave no value for 1 more. Its mean signed error is -2.0%, and its largest is 0.22 eV. Its differences between related molecules are 17% off, and 5 of the 5 that are clearly not zero have the right sign. The other methods' mean errors are PBE0-D3(BJ) 11.1% on 14, r²SCAN-D4 15.0% on 14, B2GP-PLYP-D3(BJ) 5.4% on 14, CCSD(T) 1.2% on 14.", "On 16 measured thresholds of dissociative ionisation (of halomethanes, three hydrides and three carbonyls), ωB97M-V is off by a mean of 0.25 eV (2.1%), which passes the limit of 3% that was set beforehand, as do its trends. It had no case like this one, so this counts as unchecked.", "Vertical affinities and the other thresholds have no check of their own."], "check_of_the_search": "120 of these molecules, of up to 25 atoms, were drawn at random and calculated again from other starts, with twice the search. Of 63 main-group ones, 59 kept their ionisation energies and adiabatic affinity within 0.05 eV (about 0.5% of an ionisation energy), and in 1 a value changed by over 0.2 eV or only one search found the ion. Of 57 with a transition metal, 54 kept their ionisation energies and adiabatic affinity within 0.05 eV (about 0.5% of an ionisation energy), and in none a value changed by over 0.2 eV or only one search found the ion.", "check_in_a_second_code": "Psi4 1.11 repeated ωB97M-V's single points for 56 small molecules drawn at random, from its own first guess and with no search for the electronic state. Of 99 adiabatic ionisation energies and affinities, 88 agree within 0.02 eV (about 0.2% of an ionisation energy, or 1% of an affinity), and 9 differ by over 0.1 eV. In 8 of those Psi4's total energies are the higher, as they would be if it stopped in a higher state. The median difference is 0.3 meV. ", "doubts": ["Some of these results are doubtful; see the notes after them."], "ionisation": {"vertical_ionisation_energy": {"eV": {"ωB97M-V": 9.8, "PBE0-D3(BJ)": 9.68, "r²SCAN-D4": 9.56, "B2GP-PLYP-D3(BJ)": 9.75, "CCSD(T)": 9.71}, "agreement": "They agree on its sign, and span 0.24 eV (2% of ωB97M-V's).", "of_which_eV": {"spin–orbit": -0.02}}, "adiabatic_ionisation_energy": {"eV": {"ωB97M-V": 9.16, "PBE0-D3(BJ)": 9.04, "r²SCAN-D4": 9.02, "B2GP-PLYP-D3(BJ)": 9.17, "CCSD(T)": 9.1}, "agreement": "They agree on its sign, and span 0.15 eV (2% of ωB97M-V's).", "of_which_eV": {"zero-point": 0.04, "spin–orbit": 0.06}}, "the_ion's_relaxation_from_the_neutral's_structure_in_ωB97M-V_eV": -0.76, "the_orbital_that_is_emptied_in_ωB97M-V": {"percent_on": {"Ir 5d": 63, "O 2p": 26, "H 1s": 9}, "rms_radius_Å": 1.4, "without_that_electron_it_is_a": "triplet"}}, "attachment": {"vertical_electron_affinity": {"eV": {"ωB97M-V": 1.97, "PBE0-D3(BJ)": 1.87, "r²SCAN-D4": 1.84, "B2GP-PLYP-D3(BJ)": 1.96, "CCSD(T)": 2.05}, "agreement": "They agree on its sign, and span 0.21 eV (11% of ωB97M-V's).", "of_which_eV": {"spin–orbit": 0.05}}, "adiabatic_electron_affinity": {"eV": {"ωB97M-V": 2.16, "PBE0-D3(BJ)": 2.06, "r²SCAN-D4": 2.04, "B2GP-PLYP-D3(BJ)": 2.18, "CCSD(T)": 2.29}, "agreement": "They agree on its sign, and span 0.25 eV (12% of ωB97M-V's).", "of_which_eV": {"zero-point": 0.01, "spin–orbit": 0.04}}, "anion's_vertical_detachment_energy": {"eV": {"ωB97M-V": 2.33, "PBE0-D3(BJ)": 2.24, "r²SCAN-D4": 2.23, "B2GP-PLYP-D3(BJ)": 2.36, "CCSD(T)": 2.42}, "agreement": "They agree on its sign, and span 0.19 eV (8% of ωB97M-V's).", "of_which_eV": {"spin–orbit": 0.0}}, "the_ion's_relaxation_from_the_neutral's_structure_in_ωB97M-V_eV": -0.19, "the_extra_electron's_orbital_in_the_relaxed_anion_in_ωB97M-V": {"percent_on": {"Ir 5d": 44, "O 2p": 29, "Ir 6s": 21, "beyond the free atoms' filled and partly filled shells": 4}, "rms_radius_Å": 1.5, "without_that_electron_it_is_a": "doublet"}}, "breaking": {"a_threshold_is": "The least energy that an electron has to bring, for two parts at rest in their lowest forms. An ion can appear later than that, since no barrier or rate of breaking is calculated, and attachment happens only at the molecule's resonances, which aren't calculated either. A negative threshold means that the step gives out energy. To break a bond into neutrals or an ion pair, an electron usually has to excite the molecule first, which can take several eV more than the energy given. Only the breaks that are listed were calculated, and another, such as one within a ligand or the loss of H2 or HX, may need less.", "breaks": [{"parts": [{"species": "IrH2", "name": "iridium dihydride", "spins": {"IrH2": "doublet", "IrH2⁺": "triplet", "IrH2⁻": "singlet"}, "in_ωB97M-V_eV": {"adiabatic ionisation energy": 8.74, "adiabatic electron affinity": 0.74}}, {"species": "O", "name": "oxygen atom", "spins": {"O": "triplet", "O⁺": "quartet", "O⁻": "doublet"}, "in_ωB97M-V_eV": {"adiabatic ionisation energy": 13.79, "adiabatic electron affinity": 1.47}}], "thresholds": [{"bond dissociation energy at 0 K": "Ir(O)H2 → IrH2 + O", "eV": {"ωB97M-V": 4.42, "PBE0-D3(BJ)": 4.47, "r²SCAN-D4": 4.95, "B2GP-PLYP-D3(BJ)": 4.69, "CCSD(T)": 4.51}, "agreement": "They agree on its sign, and span 0.53 eV (12% of ωB97M-V's).", "of_which_eV": {"zero-point": -0.12, "spin–orbit": -0.01}}, {"dissociative ionisation": "e⁻ + Ir(O)H2 → IrH2⁺ + O + 2 e⁻", "eV": {"ωB97M-V": 13.16, "PBE0-D3(BJ)": 13.24, "r²SCAN-D4": 13.76, "B2GP-PLYP-D3(BJ)": 13.49, "CCSD(T)": 13.29}, "agreement": "They agree on its sign, and span 0.60 eV (5% of ωB97M-V's).", "of_which_eV": {"zero-point": -0.12, "spin–orbit": -0.09}, "dissociation_energy_of_Ir(O)H2⁺_into_these_in_ωB97M-V_eV": 3.99}, {"dissociative ionisation": "e⁻ + Ir(O)H2 → IrH2 + O⁺ + 2 e⁻", "eV": {"ωB97M-V": 18.2, "PBE0-D3(BJ)": 18.3, "r²SCAN-D4": 18.64, "B2GP-PLYP-D3(BJ)": 18.34, "CCSD(T)": 18.01}, "agreement": "They agree on its sign, and span 0.63 eV (3% of ωB97M-V's).", "of_which_eV": {"zero-point": -0.12, "spin–orbit": -0.01}, "dissociation_energy_of_Ir(O)H2⁺_into_these_in_ωB97M-V_eV": 9.04}, {"dissociative attachment": "e⁻ + Ir(O)H2 → IrH2⁻ + O", "eV": {"ωB97M-V": 3.68, "PBE0-D3(BJ)": 3.65, "r²SCAN-D4": 4.04, "B2GP-PLYP-D3(BJ)": 3.67, "CCSD(T)": 3.44}, "agreement": "They agree on its sign, and span 0.60 eV (16% of ωB97M-V's).", "of_which_eV": {"zero-point": -0.14, "spin–orbit": 0.12}, "dissociation_energy_of_Ir(O)H2⁻_into_these_in_ωB97M-V_eV": 5.84}, {"dissociative attachment": "e⁻ + Ir(O)H2 → IrH2 + O⁻", "eV": {"ωB97M-V": 2.95, "PBE0-D3(BJ)": 3.11, "r²SCAN-D4": 3.46, "B2GP-PLYP-D3(BJ)": 3.32, "CCSD(T)": 3.12}, "agreement": "They agree on its sign, and span 0.51 eV (17% of ωB97M-V's).", "of_which_eV": {"zero-point": -0.12, "spin–orbit": -0.01}, "dissociation_energy_of_Ir(O)H2⁻_into_these_in_ωB97M-V_eV": 5.11}, {"ion pair": "e⁻ + Ir(O)H2 → IrH2⁺ + O⁻ + e⁻", "eV": {"ωB97M-V": 11.69, "PBE0-D3(BJ)": 11.87, "r²SCAN-D4": 12.27, "B2GP-PLYP-D3(BJ)": 12.12, "CCSD(T)": 11.9}, "agreement": "They agree on its sign, and span 0.58 eV (5% of ωB97M-V's).", "of_which_eV": {"zero-point": -0.12, "spin–orbit": -0.09}}]}, {"parts": [{"species": "Ir(O)H", "name": "hydridooxoiridium", "spins": {"Ir(O)H": "triplet", "Ir(O)H⁺": "quartet", "Ir(O)H⁻": "doublet"}, "in_ωB97M-V_eV": {"adiabatic ionisation energy": 9.34, "adiabatic electron affinity": 2.07}}, {"species": "H", "name": "hydrogen atom", "spins": {"H": "doublet", "H⁺": "singlet", "H⁻": "singlet"}, "in_ωB97M-V_eV": {"adiabatic ionisation energy": 13.45, "adiabatic electron affinity": 0.76}}], "thresholds": [{"bond dissociation energy at 0 K": "Ir(O)H2 → Ir(O)H + H", "eV": {"ωB97M-V": 2.96, "PBE0-D3(BJ)": 2.85, "r²SCAN-D4": 2.93, "B2GP-PLYP-D3(BJ)": 2.85, "CCSD(T)": 2.91}, "agreement": "They agree on its sign, and span 0.11 eV (4% of ωB97M-V's).", "of_which_eV": {"zero-point": -0.22, "spin–orbit": -0.03}}, {"dissociative ionisation": "e⁻ + Ir(O)H2 → Ir(O)H⁺ + H + 2 e⁻", "eV": {"ωB97M-V": 12.3, "PBE0-D3(BJ)": 12.15, "r²SCAN-D4": 12.28, "B2GP-PLYP-D3(BJ)": 12.32, "CCSD(T)": 12.28}, "agreement": "They agree on its sign, and span 0.17 eV (1% of ωB97M-V's).", "of_which_eV": {"zero-point": -0.21, "spin–orbit": -0.02}, "dissociation_energy_of_Ir(O)H2⁺_into_these_in_ωB97M-V_eV": 3.13}, {"dissociative ionisation": "e⁻ + Ir(O)H2 → Ir(O)H + H⁺ + 2 e⁻", "eV": {"ωB97M-V": 16.41, "PBE0-D3(BJ)": 16.49, "r²SCAN-D4": 16.54, "B2GP-PLYP-D3(BJ)": 16.42, "CCSD(T)": 16.51}, "agreement": "They agree on its sign, and span 0.13 eV (1% of ωB97M-V's).", "of_which_eV": {"zero-point": -0.22, "spin–orbit": -0.03}, "dissociation_energy_of_Ir(O)H2⁺_into_these_in_ωB97M-V_eV": 7.24}, {"dissociative attachment": "e⁻ + Ir(O)H2 → Ir(O)H⁻ + H", "eV": {"ωB97M-V": 0.88, "PBE0-D3(BJ)": 0.87, "r²SCAN-D4": 0.95, "B2GP-PLYP-D3(BJ)": 0.8, "CCSD(T)": 0.77}, "agreement": "They agree on its sign, and span 0.18 eV (20% of ωB97M-V's).", "of_which_eV": {"zero-point": -0.23, "spin–orbit": -0.08}, "dissociation_energy_of_Ir(O)H2⁻_into_these_in_ωB97M-V_eV": 3.05}, {"dissociative attachment": "e⁻ + Ir(O)H2 → Ir(O)H + H⁻", "eV": {"ωB97M-V": 2.19, "PBE0-D3(BJ)": 2.27, "r²SCAN-D4": 2.25, "B2GP-PLYP-D3(BJ)": 2.34, "CCSD(T)": 2.19}, "agreement": "They agree on its sign, and span 0.15 eV (7% of ωB97M-V's).", "of_which_eV": {"zero-point": -0.22, "spin–orbit": -0.03}, "dissociation_energy_of_Ir(O)H2⁻_into_these_in_ωB97M-V_eV": 4.35}, {"ion pair": "e⁻ + Ir(O)H2 → Ir(O)H⁺ + H⁻ + e⁻", "eV": {"ωB97M-V": 11.53, "PBE0-D3(BJ)": 11.57, "r²SCAN-D4": 11.6, "B2GP-PLYP-D3(BJ)": 11.81, "CCSD(T)": 11.56}, "agreement": "They agree on its sign, and span 0.28 eV (2% of ωB97M-V's).", "of_which_eV": {"zero-point": -0.21, "spin–orbit": -0.02}}]}], "notes": ["In ωB97M-V the lowest dissociative ionisation here is e⁻ + Ir(O)H2 → Ir(O)H⁺ + H + 2 e⁻, at 12.30 eV. It's the lowest in the other methods too.", "In ωB97M-V the lowest dissociative attachment here is e⁻ + Ir(O)H2 → Ir(O)H⁻ + H, at 0.88 eV. It's the lowest in the other methods too."]}, "structures": [{"species": "Ir(O)H2", "spin": "doublet", "⟨S²⟩_in_ωB97M-V": 0.76, "spins_relaxed": ["doublet", "quartet", "sextet"], "starts_relaxed": {"by the learned potential": 30, "by DFT": 15}, "in_ωB97X-D3(BJ)": {"parts": [{"part": "Ir", "count": 1, "Hirshfeld_charge_e": 0.3, "Hirshfeld_spin": 0.64}, {"part": "O", "count": 1, "distances_Å": {"Ir–O": 1.681}, "Hirshfeld_charge_e": -0.24, "Hirshfeld_spin": 0.36}, {"part": "H", "count": 2, "distances_Å": {"Ir–H": 1.574}, "Hirshfeld_charge_e": -0.03, "Hirshfeld_spin": 0.0}], "angles_degrees": {"H–Ir–H": [104], "H–Ir–O": [115]}, "zero_point_energy_eV": 0.459, "harmonic_wavenumbers_cm⁻¹": "455 541 763 1013 2308 2325", "atoms_Å": "Ir 0.000 0.000 0.000; O -0.248 1.165 -1.186; H -0.758 0.261 1.355; H 1.500 -0.201 0.434"}}, {"species": "Ir(O)H2⁺", "spin": "triplet", "⟨S²⟩_in_ωB97M-V": 2.02, "spins_relaxed": ["singlet", "triplet", "quintet"], "electronic_energies_of_other_low_spins_over_this_one_eV": {"singlet": {"ωB97M-V": 0.36, "PBE0-D3(BJ)": 0.33, "r²SCAN-D4": 0.31, "B2GP-PLYP-D3(BJ)": 0.26, "note": "This is a mixture of spins (⟨S²⟩ is 1.01 in ωB97M-V), so the pure singlet's gap may differ much. It's probably about twice as large."}}, "starts_relaxed": {"by the learned potential": 60, "by DFT": 18}, "in_ωB97X-D3(BJ)": {"parts": [{"part": "Ir", "count": 1, "Hirshfeld_charge_e": 0.81, "Hirshfeld_spin": 1.06}, {"part": "O", "count": 1, "distances_Å": {"Ir–O": 1.691}, "Hirshfeld_charge_e": 0.0, "Hirshfeld_spin": 0.94}, {"part": "H", "count": 2, "distances_Å": {"Ir–H": 1.543}, "Hirshfeld_charge_e": 0.1, "Hirshfeld_spin": 0.0}], "angles_degrees": {"H–Ir–H": [84], "H–Ir–O": [95, 96]}, "zero_point_energy_eV": 0.499, "harmonic_wavenumbers_cm⁻¹": "667 710 803 997 2427 2450", "atoms_Å": "Ir 0.000 0.000 0.000; O -0.002 1.431 -0.901; H -0.423 0.665 1.326; H 1.433 0.172 0.547"}}, {"species": "Ir(O)H2⁻", "spin": "singlet", "spins_relaxed": ["singlet", "triplet", "quintet"], "electronic_energies_of_other_low_spins_over_this_one_eV": {"triplet": {"ωB97M-V": 0.24, "PBE0-D3(BJ)": 0.2, "r²SCAN-D4": 0.2, "B2GP-PLYP-D3(BJ)": 0.35}}, "starts_relaxed": {"by the learned potential": 44, "by DFT": 17}, "in_ωB97X-D3(BJ)": {"parts": [{"part": "Ir", "count": 1, "Hirshfeld_charge_e": -0.28}, {"part": "O", "count": 1, "distances_Å": {"Ir–O": 1.732}, "Hirshfeld_charge_e": -0.47}, {"part": "H", "count": 2, "distances_Å": {"Ir–H": 1.591}, "Hirshfeld_charge_e": -0.12}], "angles_degrees": {"H–Ir–H": [85], "H–Ir–O": [123]}, "zero_point_energy_eV": 0.449, "harmonic_wavenumbers_cm⁻¹": "587 646 725 900 2172 2212", "atoms_Å": "Ir 0.000 0.000 0.000; O -0.254 1.194 -1.228; H -0.532 0.160 1.491; H 1.411 -0.253 0.690"}}], "notes_on_the_results": {"doubts": ["CCSD(T) is unsure, since its triples move it by 0.73 eV for e⁻ + Ir(O)H2 → IrH2⁺ + O + 2 e⁻ (and over 0.6 eV for 1 more threshold).", "The methods disagree on the spin of IrH2⁻: the triplet is lower in ωB97M-V, by up to 0.03 eV. The relaxed IrH2⁻ is taken as the singlet in every method."]}, "run_times": ["search over shapes, conformers and spins, with the learned potential OrbMol-v2, 3 runs (3 to 4 atoms): 12 to 18 s each on 4 vCPUs (AMD EPYC).", "ωB97X-D3(BJ) relaxations of a neutral species, with its vibrations, and its single points in four functionals and with spin–orbit coupling, and its ions at that structure, its Hartree–Fock orbitals and its dipole in small fields, in PySCF, 5 runs (1 to 4 atoms): 6 to 606 s each on 4 vCPUs (AMD EPYC).", "CCSD(T) in a quadruple-zeta basis, in PySCF, 6 runs (3 to 4 atoms): 103 to 189 s each on 8 vCPUs (AMD EPYC, Intel Xeon).", "search over the ions' shapes, conformers and spins, with the learned potential OrbMol-v2, 3 runs (3 to 4 atoms): 23 to 33 s each on 4 vCPUs (AMD EPYC).", "ωB97X-D3(BJ) relaxations of a cation, with its vibrations, and its single points in four functionals and with spin–orbit coupling, in PySCF, 5 runs (1 to 4 atoms): 4 to 286 s each on 4 vCPUs (AMD EPYC).", "ωB97X-D3(BJ) relaxations of an anion, with its vibrations, and its single points in four functionals and with spin–orbit coupling, in PySCF, 5 runs (1 to 4 atoms): 4 to 466 s each on 4 vCPUs (AMD EPYC).", "CCSD(T) in a quadruple-zeta basis, in PySCF, 9 runs (1 to 3 atoms): 4 to 152 s each on 4 vCPUs (AMD EPYC, Intel Xeon)."]}